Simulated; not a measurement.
{"material": "amorphous B₀.₈Ge₀.₂O₁.₃₇N₀.₁₅ on InGaAs₂", "family": "amorphous insulators on silicon, germanium and other cubic channels", "design": {"channel": "InGaAs2", "host": "B", "guest": "Ge", "share": 0.2, "nitrogen": 0.1}, "what": "one periodic stack of amorphous B₀.₈Ge₀.₂O₁.₃₇N₀.₁₅ and InGaAs₂(001), with two interfaces", "formula": "Ga24In24As40B56Ge14N12O106", "method": "A stack is periodic, with two abrupt interfaces on InGaAs₂(001), and has no native oxide, interlayer, hydrogen or fixed charge. Both of the channel's faces end in Ga and In. The insulator has just enough extra anions to take the electrons of the faces' cut bonds. The channel is an unstrained, ordered cell of eight atoms, and not a random alloy. The insulator was melted and quenched between the faces by the learned potential PET-MAD, with every mass set to 25 u, under restraints that keep the channel whole, its back bonds free of anions, the anions apart and the film unpolarised. Then r²SCAN relaxed it for up to about eight steps at one k-point, with the channel's inner planes held, and lined up the two sides by the potentials at their atoms. The insulator's edges are medians over 6 cells of the glass alone, which PET-MAD quenched and r²SCAN relaxed. They are from PBE0 with 1/ε∞ of exact exchange, in one snapshot of PET-MAD's zero-point and 300 K vibrations. The channel's edges are HSE06's at r²SCAN's lattice, with the valence edge raised as spin–orbit coupling raises r²SCAN's. The code is our DFT code, but for the channel's lattice and spin–orbit shift and the glass's ε∞, which are VASP's.", "check_against_measurements": {"summary": "This method failed its check, against internal photoemission from one group on 12 channels and photoemission from seven groups on silicon. Between channels, a change in the insulator's conduction edge over the channel's valence edge was 0.68 eV off (root mean square), where 0.5 was allowed and predicting no change gives 0.70. A change of insulator was 0.69 eV off for electrons, against 0.64, and 0.87 for holes, against 0.92. Without silica, both were about twice as far off as predicting no change. Against internal photoemission, the conduction edges of insulators other than silica lay 0.5 eV too low on silicon, on average, and 0.5 eV too high on germanium. Barriers for holes were 0.7 eV too high on average, and Al₂O₃'s and HfO₂'s on silicon 0.9 to 2.3 eV too high. Nine of the alloy channels weren't compared, SiGe among them. The channel's gap, which the barrier for electrons subtracts, is unchecked, as are the density, the permittivity and the bonds.", "properties": {}}, "caveats": ["The potential feels no long-range field, and it sets where the ions near the interface end up, and so the interface's dipole. Melting eight pairs again in r²SCAN moved their mean barriers by up to 0.7 eV, and the standard errors leave that out.", "A stack has a gap if r²SCAN gives it over 0.3 eV at its one k-point. The others are averaged in, and the mean is unsound if they are the majority.", "By our own rule, a cell is partly crystallised if its cations' strongest Bragg peak is over half a perfect crystal's. Glassy ones have 0.15 to 0.4 of it, and some lie between.", "The hybrid's gaps of these glasses can miss those of real films by about 2 eV either way. Silica's is 9.9 eV against a measured 8.9 (Afanas'ev and Stesmans, 2000)."], "this_stack": {"electron_barrier_ev": null, "hole_barrier_ev": null, "r2scan_gap_at_one_k_point_ev": 0.007}, "mean_of_all_stacks": {"electron_barrier_ev": null, "hole_barrier_ev": null, "percent_with_a_gap": 10.0}, "partly_crystallised": false, "strongest_bragg_peak_of_the_cations": 0.148, "mean_atom_of_the_channel_faces": {"bonds_to_insulator_anions": 2.375, "bonds_to_insulator_cations": 0.125, "bonds_along_the_face": 0.0, "share_with_under_four_bonds": 0.0}, "largest_force_left_ev_angstrom": 1.382, "quench_ps": 13.8, "structure_from_learned_potential": {"lattice_angstrom": [[11.782, 0.0, 0.0], [0.0, 11.782, 0.0], [0.0, 0.0, 35.972]], "sites_fractional": [["Ga", 0.0054, 0.9884, 0.3984], ["In", 0.2585, 0.2724, 0.4081], ["Ga", 0.0022, 0.5052, 0.4106], ["In", 0.2381, 0.7034, 0.4195], ["Ga", 0.4257, 0.0538, 0.4155], ["In", 0.7036, 0.2214, 0.4097], ["Ga", 0.5045, 0.4864, 0.4036], ["In", 0.7535, 0.7877, 0.4076], ["As", 0.1102, 0.3799, 0.3685], ["As", 0.3627, 0.1421, 0.3587], ["As", 0.1246, 0.8494, 0.3695], ["As", 0.3829, 0.6224, 0.3701], ["As", 0.6203, 0.3679, 0.3626], ["As", 0.8752, 0.1263, 0.3679], ["As", 0.5982, 0.8933, 0.3712], ["As", 0.8826, 0.6337, 0.3714], ["Ga", 0.9968, 0.2505, 0.3279], ["In", 0.2426, 0.989, 0.3272], ["Ga", 0.9982, 0.7454, 0.3276], ["In", 0.2509, 0.5009, 0.3276], ["Ga", 0.4993, 0.2489, 0.3243], ["In", 0.7421, 0.9929, 0.3276], ["Ga", 0.5042, 0.7542, 0.3301], ["In", 0.757, 0.5063, 0.328], ["As", 0.1151, 0.125, 0.2866], ["As", 0.385, 0.375, 0.2866], ["As", 0.1151, 0.625, 0.2866], ["As", 0.385, 0.875, 0.2866], ["As", 0.6151, 0.125, 0.2866], ["As", 0.885, 0.375, 0.2866], ["As", 0.6151, 0.625, 0.2866], ["As", 0.885, 0.875, 0.2866], ["Ga", 0.0, 0.0, 0.2456], ["In", 0.25, 0.25, 0.2456], ["Ga", 0.0, 0.5, 0.2456], ["In", 0.25, 0.75, 0.2456], ["Ga", 0.5, 0.0, 0.2456], ["In", 0.75, 0.25, 0.2456], ["Ga", 0.5, 0.5, 0.2456], ["In", 0.75, 0.75, 0.2456], ["As", 0.1151, 0.375, 0.2047], ["As", 0.385, 0.125, 0.2047], ["As", 0.1151, 0.875, 0.2047], ["As", 0.385, 0.625, 0.2047], ["As", 0.6151, 0.375, 0.2047], ["As", 0.885, 0.125, 0.2047], ["As", 0.6151, 0.875, 0.2047], ["As", 0.885, 0.625, 0.2047], ["Ga", 0.0, 0.25, 0.1638], ["In", 0.25, 0.0, 0.1638], ["Ga", 0.0, 0.75, 0.1638], ["In", 0.25, 0.5, 0.1638], ["Ga", 0.5, 0.25, 0.1638], ["In", 0.75, 0.0, 0.1638], ["Ga", 0.5, 0.75, 0.1638], ["In", 0.75, 0.5, 0.1638], ["As", 0.1151, 0.125, 0.1228], ["As", 0.385, 0.375, 0.1228], ["As", 0.1151, 0.625, 0.1228], ["As", 0.385, 0.875, 0.1228], ["As", 0.6151, 0.125, 0.1228], ["As", 0.885, 0.375, 0.1228], ["As", 0.6151, 0.625, 0.1228], ["As", 0.885, 0.875, 0.1228], ["Ga", 0.0033, 0.9989, 0.0819], ["In", 0.258, 0.248, 0.0794], ["Ga", 0.9925, 0.5054, 0.0854], ["In", 0.2452, 0.7572, 0.0806], ["Ga", 0.498, 0.0046, 0.0812], ["In", 0.7476, 0.2514, 0.0801], ["Ga", 0.4935, 0.501, 0.0805], ["In", 0.746, 0.7526, 0.0813], ["As", 0.117, 0.3906, 0.0482], ["As", 0.395, 0.1229, 0.0351], ["As", 0.1107, 0.8787, 0.0383], ["As", 0.3748, 0.6285, 0.0395], ["As", 0.6075, 0.374, 0.0397], ["As", 0.8947, 0.129, 0.0414], ["As", 0.6125, 0.8843, 0.0411], ["As", 0.9014, 0.6432, 0.0461], ["Ga", 0.0174, 0.2667, 0.0063], ["In", 0.2297, 0.0179, 0.9981], ["Ga", 0.0031, 0.77, 0.9855], ["In", 0.1992, 0.5395, 0.0013], ["Ga", 0.5281, 0.2314, 0.9917], ["In", 0.7899, 0.9705, 0.0054], ["Ga", 0.4994, 0.7526, 0.0029], ["In", 0.7667, 0.5076, 0.0158], ["B", 0.9657, 0.1215, 0.6364], ["N", 0.9709, 0.609, 0.6259], ["O", 0.4198, 0.3681, 0.4252], ["O", 0.2788, 0.8348, 0.5802], ["N", 0.4565, 0.3146, 0.9535], ["O", 0.7972, 0.899, 0.5204], ["O", 0.5924, 0.6439, 0.9238], ["O", 0.3052, 0.9569, 0.5272], ["Ge", 0.4792, 0.7907, 0.7269], ["B", 0.9954, 0.8505, 0.9074], ["B", 0.5092, 0.7561, 0.5227], ["O", 0.6811, 0.3703, 0.7244], ["O", 0.7476, 0.5568, 0.9533], ["O", 0.7055, 0.1709, 0.7134], ["N", 0.3005, 0.6308, 0.5905], ["Ge", 0.9169, 0.1272, 0.9004], ["O", 0.241, 0.9776, 0.9441], ["O", 0.6726, 0.3763, 0.8611], ["O", 0.3871, 0.2604, 0.5616], ["O", 0.8343, 0.5533, 0.7711], ["O", 0.3894, 0.8564, 0.898], ["O", 0.9936, 0.7792, 0.681], ["B", 0.2832, 0.7738, 0.6826], ["B", 0.3007, 0.3374, 0.7686], ["O", 0.0869, 0.0833, 0.4298], ["O", 0.0433, 0.6826, 0.5633], ["O", 0.6508, 0.1408, 0.9065], ["O", 0.9204, 0.078, 0.4674], ["O", 0.3955, 0.6702, 0.918], ["O", 0.4518, 0.2893, 0.5014], ["O", 0.5063, 0.4721, 0.8425], ["B", 0.2426, 0.9168, 0.5545], ["O", 0.5782, 0.1833, 0.565], ["O", 0.3712, 0.3498, 0.8681], ["O", 0.4295, 0.9498, 0.4752], ["B", 0.8212, 0.8623, 0.5555], ["O", 0.2244, 0.4181, 0.7555], ["N", 0.2624, 0.2805, 0.9226], ["O", 0.5407, 0.259, 0.6928], ["B", 0.7609, 0.1493, 0.6382], ["B", 0.7304, 0.1132, 0.8073], ["O", 0.3239, 0.6705, 0.6701], ["B", 0.7055, 0.6831, 0.552], ["N", 0.4428, 0.4915, 0.6344], ["O", 0.7359, 0.5257, 0.477], ["B", 0.2753, 0.305, 0.8842], ["O", 0.2853, 0.4177, 0.9725], ["B", 0.8235, 0.0029, 0.6778], ["O", 0.6204, 0.6557, 0.99], ["B", 0.7314, 0.9831, 0.5062], ["B", 0.0183, 0.6855, 0.6005], ["B", 0.7891, 0.4965, 0.8002], ["Ge", 0.1258, 0.2263, 0.9391], ["O", 0.2473, 0.4454, 0.6185], ["O", 0.6326, 0.3136, 0.4581], ["Ge", 0.0329, 0.9357, 0.5924], ["O", 0.6061, 0.6989, 0.5341], ["B", 0.2356, 0.5263, 0.5901], ["B", 0.5704, 0.0969, 0.5398], ["O", 0.6002, 0.5757, 0.4291], ["Ge", 0.162, 0.9886, 0.9038], ["O", 0.9195, 0.4038, 0.4378], ["O", 0.4355, 0.693, 0.5014], ["Ge", 0.7174, 0.3881, 0.4913], ["O", 0.7267, 0.7096, 0.4559], ["O", 0.1303, 0.9545, 0.5573], ["O", 0.8575, 0.0192, 0.8729], ["B", 0.6432, 0.2671, 0.7108], ["O", 0.0686, 0.8938, 0.8809], ["B", 0.0791, 0.7976, 0.6587], ["N", 0.0121, 0.3129, 0.9552], ["O", 0.8737, 0.0056, 0.7118], ["O", 0.8957, 0.422, 0.6449], ["O", 0.5635, 0.9227, 0.6338], ["O", 0.2702, 0.6077, 0.4731], ["B", 0.6187, 0.4511, 0.8374], ["O", 0.5122, 0.485, 0.715], ["O", 0.8242, 0.1227, 0.9409], ["O", 0.3382, 0.8307, 0.7095], ["O", 0.4407, 0.8203, 0.9614], ["O", 0.1466, 0.1728, 0.9859], ["Ge", 0.867, 0.689, 0.6674], ["O", 0.0365, 0.8406, 0.9416], ["O", 0.8813, 0.8321, 0.898], ["B", 0.3163, 0.6982, 0.496], ["N", 0.4735, 0.479, 0.9097], ["O", 0.6724, 0.054, 0.5278], ["O", 0.6421, 0.3897, 0.9386], ["O", 0.1055, 0.5905, 0.4368], ["N", 0.0344, 0.2494, 0.4677], ["B", 0.5381, 0.8156, 0.6463], ["O", 0.8825, 0.9215, 0.4264], ["B", 0.3368, 0.4301, 0.6422], ["B", 0.9502, 0.4912, 0.6195], ["O", 0.7663, 0.2233, 0.8097], ["B", 0.9318, 0.3249, 0.4649], ["B", 0.0644, 0.4213, 0.564], ["O", 0.7436, 0.573, 0.5556], ["O", 0.5925, 0.4991, 0.5885], ["O", 0.6738, 0.5016, 0.8079], ["B", 0.4851, 0.5993, 0.9171], ["B", 0.5247, 0.3938, 0.9348], ["B", 0.3331, 0.3411, 0.9511], ["Ge", 0.6197, 0.0305, 0.8751], ["B", 0.4942, 0.2526, 0.577], ["N", 0.1538, 0.5077, 0.5617], ["O", 0.8432, 0.3073, 0.4893], ["O", 0.7764, 0.7638, 0.5677], ["O", 0.2554, 0.236, 0.5121], ["B", 0.6832, 0.6034, 0.4541], ["O", 0.4691, 0.0646, 0.5273], ["O", 0.3261, 0.3647, 0.6733], ["O", 0.1847, 0.2915, 0.8602], ["B", 0.8134, 0.9171, 0.886], ["O", 0.8565, 0.8197, 0.9921], ["B", 0.3798, 0.9624, 0.883], ["Ge", 0.8023, 0.3174, 0.8454], ["N", 0.0673, 0.1141, 0.9094], ["O", 0.5006, 0.7422, 0.6193], ["B", 0.4252, 0.9553, 0.5167], ["N", 0.8579, 0.0787, 0.6479], ["B", 0.1197, 0.4123, 0.7715], ["O", 0.8982, 0.2508, 0.874], ["B", 0.9055, 0.3659, 0.9565], ["B", 0.6264, 0.475, 0.7221], ["B", 0.6508, 0.6253, 0.9557], ["O", 0.0814, 0.5946, 0.5037], ["Ge", 0.4379, 0.3585, 0.7054], ["O", 0.2888, 0.801, 0.4664], ["O", 0.0771, 0.6364, 0.9799], ["O", 0.1882, 0.8198, 0.6659], ["O", 0.8823, 0.6066, 0.7105], ["Ge", 0.3997, 0.6391, 0.6293], ["O", 0.8613, 0.3741, 0.9919], ["O", 0.3527, 0.9159, 0.4173], ["Ge", 0.4763, 0.2571, 0.4549], ["O", 0.658, 0.0982, 0.6347], ["O", 0.5534, 0.1423, 0.4298], ["Ge", 0.8251, 0.1209, 0.7387], ["O", 0.9793, 0.2373, 0.6343], ["O", 0.4742, 0.023, 0.8733], ["O", 0.1055, 0.3803, 0.8075], ["O", 0.2776, 0.0085, 0.8729], ["B", 0.3634, 0.2569, 0.5245], ["B", 0.2806, 0.7271, 0.5664], ["B", 0.1917, 0.3184, 0.8237], ["O", 0.5157, 0.3205, 0.607], ["B", 0.8853, 0.3079, 0.6377], ["O", 0.0494, 0.0487, 0.6233], ["O", 0.1746, 0.4315, 0.473], ["B", 0.1016, 0.6033, 0.5406], ["O", 0.7413, 0.9937, 0.4677], ["Ge", 0.1367, 0.314, 0.4995], ["B", 0.6672, 0.4865, 0.5597], ["O", 0.8943, 0.9253, 0.577], ["O", 0.2811, 0.2852, 0.8019], ["O", 0.6882, 0.5707, 0.7254], ["O", 0.0261, 0.4208, 0.7483], ["O", 0.8621, 0.432, 0.8212], ["O", 0.664, 0.3936, 0.5366], ["N", 0.9269, 0.2287, 0.7406], ["B", 0.4479, 0.4332, 0.8736], ["B", 0.8025, 0.5772, 0.7352], ["O", 0.2517, 0.7111, 0.5298], ["O", 0.9757, 0.4328, 0.5874], ["O", 0.3478, 0.1692, 0.4449], ["O", 0.0553, 0.3345, 0.5395], ["O", 0.3894, 0.3049, 0.7478], ["O", 0.0505, 0.7984, 0.6172], ["O", 0.6965, 0.9067, 0.8872], ["B", 0.6481, 0.9881, 0.6471], ["B", 0.7399, 0.4487, 0.9373], ["B", 0.3568, 0.889, 0.4546], ["B", 0.8504, 0.9943, 0.4545], ["B", 0.7062, 0.139, 0.9403], ["B", 0.9675, 0.3267, 0.7449], ["O", 0.7253, 0.9433, 0.6719], ["O", 0.6521, 0.1455, 0.9738], ["O", 0.8398, 0.4017, 0.9266], ["O", 0.5478, 0.7841, 0.6824], ["O", 0.7775, 0.2638, 0.6336], ["B", 0.4094, 0.7862, 0.927], ["O", 0.4947, 0.8654, 0.5322], ["B", 0.0189, 0.1329, 0.4558], ["O", 0.6508, 0.066, 0.8296], ["B", 0.158, 0.5535, 0.4751], ["B", 0.5193, 0.4356, 0.6093], ["O", 0.7688, 0.0518, 0.7776]]}, "structure_after_r2scan": {"lattice_angstrom": [[11.782, 0.0, 0.0], [0.0, 11.782, 0.0], [0.0, 0.0, 35.972]], "sites_fractional": [["Ga", 0.0079, 0.9848, 0.3991], ["In", 0.2515, 0.3113, 0.4168], ["Ga", 0.006, 0.5069, 0.409], ["In", 0.2416, 0.7139, 0.4168], ["Ga", 0.4035, 0.064, 0.4241], ["In", 0.6977, 0.2134, 0.4148], ["Ga", 0.5132, 0.4902, 0.4041], ["In", 0.7535, 0.7882, 0.4094], ["As", 0.1112, 0.3785, 0.3661], ["As", 0.3609, 0.1475, 0.3628], ["As", 0.1249, 0.8498, 0.368], ["As", 0.3894, 0.625, 0.3702], ["As", 0.6241, 0.3625, 0.3649], ["As", 0.8753, 0.1272, 0.3703], ["As", 0.5988, 0.8905, 0.3709], ["As", 0.882, 0.6345, 0.3714], ["Ga", 0.994, 0.2466, 0.3279], ["In", 0.2469, 0.9942, 0.3284], ["Ga", 0.997, 0.7454, 0.3272], ["In", 0.2546, 0.5043, 0.3277], ["Ga", 0.4983, 0.2489, 0.3259], ["In", 0.7439, 0.9952, 0.3285], ["Ga", 0.5049, 0.7547, 0.3292], ["In", 0.7555, 0.504, 0.3288], ["As", 0.1151, 0.125, 0.2866], ["As", 0.385, 0.375, 0.2866], ["As", 0.1151, 0.625, 0.2866], ["As", 0.385, 0.875, 0.2866], ["As", 0.6151, 0.125, 0.2866], ["As", 0.885, 0.375, 0.2866], ["As", 0.6151, 0.625, 0.2866], ["As", 0.885, 0.875, 0.2866], ["Ga", 0.0, 0.0, 0.2456], ["In", 0.25, 0.25, 0.2456], ["Ga", 0.0, 0.5, 0.2456], ["In", 0.25, 0.75, 0.2456], ["Ga", 0.5, 0.0, 0.2456], ["In", 0.75, 0.25, 0.2456], ["Ga", 0.5, 0.5, 0.2456], ["In", 0.75, 0.75, 0.2456], ["As", 0.1151, 0.375, 0.2047], ["As", 0.385, 0.125, 0.2047], ["As", 0.1151, 0.875, 0.2047], ["As", 0.385, 0.625, 0.2047], ["As", 0.6151, 0.375, 0.2047], ["As", 0.885, 0.125, 0.2047], ["As", 0.6151, 0.875, 0.2047], ["As", 0.885, 0.625, 0.2047], ["Ga", 0.0, 0.25, 0.1638], ["In", 0.25, 0.0, 0.1638], ["Ga", 0.0, 0.75, 0.1638], ["In", 0.25, 0.5, 0.1638], ["Ga", 0.5, 0.25, 0.1638], ["In", 0.75, 0.0, 0.1638], ["Ga", 0.5, 0.75, 0.1638], ["In", 0.75, 0.5, 0.1638], ["As", 0.1151, 0.125, 0.1228], ["As", 0.385, 0.375, 0.1228], ["As", 0.1151, 0.625, 0.1228], ["As", 0.385, 0.875, 0.1228], ["As", 0.6151, 0.125, 0.1228], ["As", 0.885, 0.375, 0.1228], ["As", 0.6151, 0.625, 0.1228], ["As", 0.885, 0.875, 0.1228], ["Ga", 0.9998, 0.0024, 0.082], ["In", 0.2651, 0.2399, 0.0806], ["Ga", 0.0048, 0.4937, 0.0867], ["In", 0.2458, 0.7555, 0.0806], ["Ga", 0.5001, 0.9999, 0.0813], ["In", 0.7469, 0.2528, 0.0814], ["Ga", 0.4941, 0.4991, 0.0803], ["In", 0.742, 0.765, 0.081], ["As", 0.1195, 0.3748, 0.0492], ["As", 0.3988, 0.1196, 0.0353], ["As", 0.1097, 0.8821, 0.04], ["As", 0.3743, 0.6264, 0.0385], ["As", 0.6053, 0.3679, 0.0394], ["As", 0.8923, 0.1334, 0.0424], ["As", 0.6103, 0.8839, 0.0378], ["As", 0.9083, 0.6229, 0.0457], ["Ga", 0.0155, 0.2611, 0.0056], ["In", 0.2321, 0.0182, 1.0], ["Ga", 0.9932, 0.7896, 0.9894], ["In", 0.2021, 0.5207, 0.0048], ["Ga", 0.5307, 0.2249, 0.9913], ["In", 0.7744, 0.9962, 0.0029], ["Ga", 0.5032, 0.7429, 0.0006], ["In", 0.765, 0.4924, 0.0141], ["B", 0.9601, 0.1055, 0.637], ["N", 0.9638, 0.596, 0.6204], ["O", 0.4211, 0.3817, 0.4282], ["O", 0.274, 0.8257, 0.577], ["N", 0.4607, 0.3075, 0.9529], ["O", 0.7597, 0.9117, 0.5198], ["O", 0.5957, 0.6279, 0.9231], ["O", 0.2988, 0.9538, 0.5264], ["Ge", 0.4423, 0.8159, 0.7258], ["B", 0.9997, 0.8172, 0.9116], ["B", 0.5048, 0.7618, 0.5259], ["O", 0.68, 0.3193, 0.7196], ["O", 0.7506, 0.5434, 0.9532], ["O", 0.6866, 0.1167, 0.7131], ["N", 0.2919, 0.6253, 0.5919], ["Ge", 0.9198, 0.1116, 0.9], ["O", 0.2278, 0.9492, 0.9487], ["O", 0.6734, 0.3382, 0.8542], ["O", 0.389, 0.2691, 0.5656], ["O", 0.8353, 0.5069, 0.7623], ["O", 0.3806, 0.8403, 0.8968], ["O", 0.9911, 0.7608, 0.676], ["B", 0.2646, 0.7694, 0.6793], ["B", 0.302, 0.2965, 0.7656], ["O", 0.0881, 0.0679, 0.4337], ["O", 0.0416, 0.6682, 0.558], ["O", 0.6598, 0.1306, 0.9042], ["O", 0.9102, 0.082, 0.4651], ["O", 0.4006, 0.6537, 0.9151], ["O", 0.444, 0.3009, 0.5047], ["O", 0.5122, 0.4458, 0.8388], ["B", 0.236, 0.9103, 0.5528], ["O", 0.5778, 0.1879, 0.5639], ["O", 0.3854, 0.3194, 0.8677], ["O", 0.4215, 0.9572, 0.4755], ["B", 0.8075, 0.8742, 0.5515], ["O", 0.2127, 0.3601, 0.7516], ["N", 0.2673, 0.2689, 0.9225], ["O", 0.531, 0.2134, 0.6897], ["B", 0.7587, 0.1375, 0.6361], ["B", 0.7273, 0.0599, 0.806], ["O", 0.318, 0.6678, 0.6718], ["B", 0.7045, 0.6889, 0.5528], ["N", 0.436, 0.4859, 0.6343], ["O", 0.7364, 0.529, 0.4794], ["B", 0.2872, 0.2791, 0.8834], ["O", 0.2902, 0.4105, 0.972], ["B", 0.8088, 0.9686, 0.6692], ["O", 0.6256, 0.6463, 0.9893], ["B", 0.7115, 0.9968, 0.5001], ["B", 0.0086, 0.6739, 0.5931], ["B", 0.788, 0.4489, 0.7911], ["Ge", 0.1284, 0.2212, 0.9387], ["O", 0.2403, 0.4386, 0.6187], ["O", 0.6269, 0.3193, 0.461], ["Ge", 0.0209, 0.9317, 0.5883], ["O", 0.6018, 0.7051, 0.5372], ["B", 0.2327, 0.5175, 0.5895], ["B", 0.5601, 0.1092, 0.5367], ["O", 0.6059, 0.5829, 0.43], ["Ge", 0.1619, 0.9772, 0.907], ["O", 0.929, 0.414, 0.4404], ["O", 0.4244, 0.6935, 0.5095], ["Ge", 0.719, 0.3905, 0.4927], ["O", 0.7316, 0.7135, 0.4586], ["O", 0.1244, 0.9476, 0.5555], ["O", 0.8615, 0.9964, 0.876], ["B", 0.6333, 0.2171, 0.7079], ["O", 0.0698, 0.876, 0.8875], ["B", 0.0688, 0.7861, 0.6506], ["N", 0.0218, 0.3161, 0.9551], ["O", 0.8413, 0.9452, 0.7047], ["O", 0.8976, 0.4096, 0.6423], ["O", 0.5373, 0.9287, 0.6277], ["O", 0.2824, 0.5997, 0.472], ["B", 0.6205, 0.4148, 0.8307], ["O", 0.5187, 0.4429, 0.7096], ["O", 0.8287, 0.1178, 0.9411], ["O", 0.2977, 0.8349, 0.7079], ["O", 0.4444, 0.8051, 0.9586], ["O", 0.1467, 0.1686, 0.986], ["Ge", 0.8826, 0.6584, 0.6627], ["O", 0.0438, 0.7702, 0.9424], ["O", 0.8831, 0.8119, 0.904], ["B", 0.3128, 0.691, 0.4959], ["N", 0.4788, 0.4632, 0.906], ["O", 0.6519, 0.0817, 0.515], ["O", 0.6473, 0.3772, 0.936], ["O", 0.1241, 0.583, 0.4323], ["N", 0.0338, 0.2454, 0.4653], ["B", 0.5124, 0.8263, 0.6443], ["O", 0.8844, 0.9161, 0.4265], ["B", 0.3327, 0.4184, 0.6407], ["B", 0.9519, 0.4743, 0.616], ["O", 0.7726, 0.1664, 0.8084], ["B", 0.9335, 0.326, 0.4643], ["B", 0.0675, 0.4204, 0.559], ["O", 0.7417, 0.5796, 0.558], ["O", 0.5924, 0.5005, 0.5905], ["O", 0.6741, 0.4597, 0.7999], ["B", 0.4902, 0.5829, 0.9138], ["B", 0.5293, 0.3816, 0.9323], ["B", 0.3368, 0.3328, 0.9501], ["Ge", 0.6229, 0.01, 0.8776], ["B", 0.4978, 0.256, 0.5792], ["N", 0.161, 0.4997, 0.5588], ["O", 0.8402, 0.3044, 0.4866], ["O", 0.7803, 0.771, 0.5655], ["O", 0.2488, 0.242, 0.5197], ["B", 0.6877, 0.6072, 0.4559], ["O", 0.4556, 0.0701, 0.5301], ["O", 0.3262, 0.3406, 0.669], ["O", 0.1983, 0.2575, 0.8593], ["B", 0.8168, 0.8981, 0.8917], ["O", 0.8549, 0.8531, 0.9882], ["B", 0.3794, 0.9509, 0.8859], ["Ge", 0.8016, 0.2756, 0.8394], ["N", 0.0678, 0.1021, 0.9122], ["O", 0.4903, 0.7376, 0.6209], ["B", 0.4188, 0.9611, 0.5175], ["N", 0.8513, 0.0649, 0.6482], ["B", 0.1107, 0.3413, 0.7682], ["O", 0.8985, 0.2315, 0.8724], ["B", 0.9112, 0.3596, 0.9548], ["B", 0.6323, 0.4261, 0.7144], ["B", 0.6538, 0.6129, 0.9549], ["O", 0.0936, 0.5733, 0.4984], ["Ge", 0.4361, 0.3217, 0.7009], ["O", 0.2881, 0.795, 0.469], ["O", 0.021, 0.64, 0.0072], ["O", 0.1785, 0.8052, 0.6555], ["O", 0.8914, 0.582, 0.7054], ["Ge", 0.3911, 0.6325, 0.6303], ["O", 0.8649, 0.3641, 0.9904], ["O", 0.334, 0.9207, 0.4205], ["Ge", 0.4722, 0.2694, 0.4584], ["O", 0.6547, 0.0916, 0.6298], ["O", 0.5393, 0.1478, 0.4345], ["Ge", 0.8081, 0.0585, 0.7349], ["O", 0.9776, 0.2211, 0.6357], ["O", 0.4772, 0.0109, 0.8806], ["O", 0.1021, 0.3057, 0.8041], ["O", 0.279, 0.0046, 0.8777], ["B", 0.3593, 0.2664, 0.5288], ["B", 0.2699, 0.7159, 0.5669], ["B", 0.2004, 0.271, 0.8219], ["O", 0.526, 0.3188, 0.6098], ["B", 0.8859, 0.2941, 0.6368], ["O", 0.0416, 0.031, 0.6235], ["O", 0.1933, 0.4162, 0.4659], ["B", 0.1275, 0.6012, 0.5344], ["O", 0.7339, 0.9942, 0.4619], ["Ge", 0.1393, 0.3094, 0.4962], ["B", 0.668, 0.4904, 0.5617], ["O", 0.8881, 0.9418, 0.5687], ["O", 0.2953, 0.2523, 0.8008], ["O", 0.7013, 0.518, 0.7126], ["O", 0.0148, 0.3471, 0.7459], ["O", 0.8603, 0.3816, 0.8113], ["O", 0.6712, 0.3969, 0.5389], ["N", 0.9224, 0.1522, 0.7363], ["B", 0.456, 0.4096, 0.8707], ["B", 0.8081, 0.5348, 0.7266], ["O", 0.2297, 0.6882, 0.5305], ["O", 0.9875, 0.4157, 0.586], ["O", 0.3346, 0.189, 0.4493], ["O", 0.0443, 0.3493, 0.5305], ["O", 0.3931, 0.2736, 0.7447], ["O", 0.0289, 0.7906, 0.6113], ["O", 0.6999, 0.8925, 0.8954], ["B", 0.6362, 0.9789, 0.637], ["B", 0.7446, 0.4369, 0.9355], ["B", 0.3477, 0.8894, 0.4569], ["B", 0.8462, 0.9945, 0.4518], ["B", 0.711, 0.1309, 0.9384], ["B", 0.9591, 0.2521, 0.7416], ["O", 0.7173, 0.9131, 0.6543], ["O", 0.654, 0.1313, 0.9721], ["O", 0.8453, 0.3921, 0.9249], ["O", 0.5118, 0.8162, 0.6818], ["O", 0.778, 0.252, 0.6326], ["B", 0.4106, 0.7689, 0.9247], ["O", 0.4942, 0.874, 0.5316], ["B", 0.0159, 0.1278, 0.4554], ["O", 0.6501, 0.017, 0.8305], ["B", 0.1714, 0.5459, 0.4697], ["B", 0.5203, 0.4345, 0.611], ["O", 0.7542, 0.9961, 0.7755]]}, "definitions": "The barrier for holes is the channel's valence edge less the insulator's, and that for electrons is the insulator's conduction edge less the channel's. By our own rule, the glass's valence edge passes over one filled level for every 20 anions, which in oxides usually puts it 0.2 to 0.7 eV under the highest, and with nitrogen can put it further. Its conduction edge passes over up to as many empty levels that are spread over fewer than ten atoms.", "notes_on_the_results": {"why_null": "Most of this design's stacks have no gap, so charge can cross their interfaces and pin the line-up. The mean barriers are left null, as are those of each stack with no gap."}, "run_times": ["r²SCAN and HSE06 on the channel's crystal in our DFT code (8 atoms): 279 s on 16 vCPUs (AMD EPYC).", "melt, quench and vibrations of the glass with PET-MAD, 6 runs (126 atoms): 2,555 to 2,864 s each on 4 vCPUs (AMD EPYC).", "r²SCAN relaxation of the glass in our DFT code, 6 runs (126 atoms): 350 to 715 s each on 16 vCPUs (AMD EPYC, Intel Xeon).", "levels of the glass in our DFT code, once with HSE06 and twice with dielectric-dependent PBE0, 6 runs (126 atoms): 288 to 702 s each on 16 vCPUs (AMD EPYC, Intel Xeon).", "melt and quench of the insulator on the channel with PET-MAD, 10 runs (276 atoms): 742 to 2,547 s each on 16 vCPUs (AMD EPYC, Intel Xeon).", "r²SCAN relaxation of the stack in our DFT code, 10 runs (276 atoms): 318 to 1,086 s each on 16 vCPUs (AMD EPYC, Intel Xeon)."]}